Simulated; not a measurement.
{"formula": "Na5YW4O16", "space_group": "I4_1/a", "property": "relaxed structure and formation energy", "method": {"name": "r²SCAN", "program": "dft", "known_error": "On oxides and halides in our tests, it missed measured formation enthalpies by 0.07 eV per atom and volumes by 1% on average. Its competing phases and elements may have used any of our builds. Put on one zero, their energies agreed within 0.13 meV per atom in nine of ten, but about one magnetic run in fifty ended in another state."}, "notes": ["A learned potential took the relaxation's first steps, and DFT finished it. No distortion of lower symmetry was looked for, except any that an order of spins or orbitals brings, so the crystal may be unstable against one.", "The values with spin–orbit coupling rest on a further run, with no atom moved. All the others leave it out.", "The hull is built from a list of measured and predicted phases of these elements, in the same method. Most of those were relaxed by a learned potential and then loosely by DFT, which in a few left the potential's cell as it was.", "In our tests the cohesive energies of 22 transition metals missed by 0.4 eV per atom on average, and a compound carries its elements' errors in proportion.", "A label such as Na1 counts that element's sites, in the structure's order.", "The formation energy is relative to bcc Na, hcp Y (ferromagnetic in r²SCAN, unlike the real metal; the moments lower that metal by about 40 meV per Y atom), bcc W and O₂ molecules.", "Our list of phases has no other structure of this formula, so none was compared.", "In a wide-gap oxide of Ti, V, Nb, Ta, Mo or W, the gap in r²SCAN is typically 0 to 15% below the measured edge of absorption, by our tests."], "structure": {"origin_choice": 2, "cell": {"a": 11.436, "c": 11.262}, "sites": [["Na", "4a", 0, 0.25, 0.125], ["Na", "16f", 0.1198, 0.0447, 0.8447], ["Y", "4b", 0, 0.25, 0.625], ["W", "16f", 0.093, 0.0669, 0.3642], ["O", "16f", 0.0303, 0.398, 0.275], ["O", "16f", 0.0608, 0.3644, 0.7886], ["O", "16f", 0.0808, 0.4283, 0.5582], ["O", "16f", 0.1837, 0.465, 0.9807]], "relaxed_in": "r²SCAN", "before_relaxation": {"source": "a calculated one from the Materials Project", "space_group": "I4_1/a", "origin_choice": 2, "cell": {"a": 11.672, "c": 11.419}, "sites": [["Na", "4a", 0, 0.25, 0.125], ["Na", "16f", 0.1194, 0.0445, 0.8449], ["Y", "4b", 0, 0.25, 0.625], ["W", "16f", 0.0925, 0.0662, 0.3646], ["O", "16f", 0.0298, 0.398, 0.2733], ["O", "16f", 0.0608, 0.3637, 0.7878], ["O", "16f", 0.0796, 0.4271, 0.5579], ["O", "16f", 0.1838, 0.4654, 0.9801]]}}, "values": {"formation_energy_eV_per_atom": -2.527, "energy_above_hull_meV_per_atom": 0, "cohesive_energy_eV_per_atom": 5.87, "band_gap_eV": 5.08, "gap_is_direct": true, "least_direct_gap_eV": 5.08, "density_g_per_cm3": 5.39, "volume_Å3_per_atom": 14.16, "magnetic_order": "none", "formation_energy_with_spin_orbit_eV_per_atom": -2.519, "band_gap_with_spin_orbit_eV": 5.04, "least_direct_gap_with_spin_orbit_eV": 5.04, "dimensions_of_bonding": 3, "is_polar": false, "nearest_neighbours_Å": {"W–O": 1.76, "Na–O": 2.29, "Y–O": 2.36}, "neighbours": {"Na1": "4 O at 2.42 Å [NaO₄ tetrahedron, angles 91 to 119°]", "Na2": "6 O at 2.29 to 2.50 Å", "Y": "8 O at 2.36 Å [YO₈ triangular dodecahedron]", "W": "4 O at 1.76 to 1.82 Å [WO₄ tetrahedron, angles 105 to 114°]", "O1": "1 W at 1.78 Å and 3 Na (1 at 2.38, 1 at 2.42 and 1 at 2.50 Å)", "O2 and O3": "1 W at 1.79 to 1.82 Å, 1 Y at 2.36 Å and 1 Na at 2.33 to 2.40 Å", "O4": "1 W at 1.76 Å and 2 Na at 2.29 and 2.43 Å"}, "shortest_distances_of_other_pairs_Å": {"Na–W": 3.52, "Na–Na": 3.59, "Na–Y": 3.68, "Y–W": 3.76, "W–W": 3.94}, "lowest_mixture_of_other_formulas": [{"formula": "Na2WO4", "space_group": "Fd-3m", "share_of_atoms": 0.538, "formation_energy_eV_per_atom": -2.339, "structure_is_from": "the Materials Project"}, {"formula": "NaYW2O8", "space_group": "C2/m", "share_of_atoms": 0.462, "formation_energy_eV_per_atom": -2.744, "structure_is_by_analogy": true}], "energy_above_that_mixture_meV_per_atom": 0}, "measured": ["Measured: volume 14.26 Å³/atom (300 K, diffraction)."], "notes_on_the_results": {"notes": ["Through its 4 O, Na1 shares corners with 8 Na (Na–O–Na 99 to 116°) and 4 W. Through its 6 O, Na2 shares edges with 2 Na and 1 Y, and corners with 2 Na (Na–O–Na 99 to 116°) and 6 W. Through its 8 O, Y shares edges with 4 Na, and corners with 8 W. Through its 4 O, W shares corners with 7 Na and 2 Y.", "The relaxed crystal is itself among the listed phases, one from the Materials Project, and the Materials Project or the COD lists a sample in its space group.", "No moments survive from a start with parallel spins.", "The band gap is direct, at Γ."]}, "run_times": {"relaxation_and_ground_state": ["The learned potential PET-MAD, first guess at the structure, which DFT may not use (52 atoms): 14 s on 4 vCPUs (Intel Xeon).", "r²SCAN single point, 2 runs (52 atoms): 12 s (16 k-points, spin-polarised) and 22 s (4×4×4 k-mesh) on 16 vCPUs (AMD EPYC).", "r²SCAN single point (52 atoms, 2×2×2 k-mesh): 15 s on 4 vCPUs (AMD EPYC).", "r²SCAN relaxation (52 atoms, 16 k-points, 5 steps): 13 s on 16 vCPUs (AMD EPYC).", "r²SCAN single point with band energies, 2 runs (52 atoms, 16 k-points): 9 s (bands at 3 k-points) and 21 s (bands at 33 k-points) on 16 vCPUs (AMD EPYC).", "r²SCAN+SOC single point with band energies (52 atoms, 2×2×2 k-mesh, bands at 9 k-points): 38 s on 16 vCPUs (AMD EPYC).", "Together these used 33 vCPU-minutes."]}}